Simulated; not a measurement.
{"formula": "Sr2ScGaSe5", "space_group": "Cmc2_1", "property": "lattice thermal conductivity", "of": {"temperature_K": 600}, "method": {"name": "the phonons' Boltzmann equation with three-phonon, four-phonon and isotope scattering, and wave-like tunnelling between branches, on forces from r²SCAN+rVV10", "program": "The DFT code, phono3py 4.13 and FourPhonon 1.3, with our own scripts for the force constants", "known_error": "In our test of r²SCAN near 300 K on 44 crystals that are bonded in three dimensions, it lay typically 13% above single crystals' measured values and 50% above polycrystals', and one in ten was off by a factor of 2."}, "notes": ["The crystal is taken as perfectly ordered, and any mixing of its elements on one kind of site, as in a solid solution, would usually lower the conductivity, and greatly if their masses differ widely.", "The conductivity is a mean over directions, for the perfect lattice as it is at 0 K, whether or not that survives to this temperature.", "The force constants were fitted to the forces in 78 randomly displaced supercells, with Born charges found by perturbation theory with r²SCAN.", "The strongest bonds set the cubic forces' share, which says little of a loosely held atom.", "The carriers' medians are weighted by the heat that each mode carries, and that of the free path needn't be the product of the other two. These medians follow whichever modes still carry the heat, so more scattering can raise them.", "The carriers' speed along a direction is only its part that way, and the figures that name no direction are of the mean.", "Branches are counted from the lowest at each wavevector.", "The phonons' mesh has 390 wavevectors, and a listed mode's share of the heat is that of all its equivalent wavevectors together. The modes nearest Γ also stand for the longer waves that the mesh misses, so their shares, and those of the lowest frequencies, depend on the mesh.", "Tunnelling between branches is in the conductivity, and is left out of the shares of the heat and of the medians.", "An element's sites are numbered in the order in which the structure lists them.", "Wavevectors q are in the reciprocal axes of the conventional cell.", "The remaining notes are on the crystal's structure and ground state.", "The gap in r²SCAN+rVV10 is typically 20 to 30% too narrow, by our tests."], "structure": {"cell": {"a": 4.007, "b": 18.112, "c": 12.685}, "sites": [["Sr", "4a", 0, 0.119, 0], ["Sr", "4a", 0, 0.1292, 0.3636], ["Sc", "4a", 0, 0.2091, 0.6585], ["Ga", "4a", 0, 0.4404, 0.2501], ["Se", "4a", 0, 0.0491, 0.6397], ["Se", "4a", 0, 0.2924, 0.0183], ["Se", "4a", 0, 0.3112, 0.3098], ["Se", "4a", 0, 0.3522, 0.679], ["Se", "4a", 0, 0.4982, 0.9126]], "relaxed_in": "r²SCAN+rVV10", "starting_structure": "a calculated one from the Alexandria database"}, "values": {"conductivity_W_per_m_K": 1.1, "conductivity_by_axis_W_per_m_K": {"a": 1.9, "b": 0.64, "c": 0.85}, "isotopically_pure_conductivity_W_per_m_K": 1.1, "conductivity_in_100_nm_grains_W_per_m_K": 0.99, "conductivity_by_axis_within_one_100_nm_grain_W_per_m_K": {"a": 1.7, "b": 0.54, "c": 0.72}, "frequency_below_which_heat_is_carried_in_100_nm_grains_cm-1": {"50%": 50, "90%": 133}, "percent_of_heat_by_the_lowest_three_branches_in_100_nm_grains": 49, "lattice_thermal_diffusivity_mm2_per_s": 0.71, "isochoric_heat_capacity_MJ_per_m3_K": 1.6, "heat_carriers": {"median_free_path_nm": 9.7, "median_speed_km_per_s": 2.0, "median_lifetime_ps": 4.4, "percent_of_heat_capacity_that_carries_half_the_heat": 1.2}, "heat_carriers_along_the_best_direction": {"median_speed_km_per_s": 1.4, "median_lifetime_ps": 3.2, "percent_of_heat_capacity_that_carries_half_the_heat": 1.7}, "heat_carriers_along_the_worst_direction": {"median_speed_km_per_s": 1.6, "median_lifetime_ps": 8.7, "percent_of_heat_capacity_that_carries_half_the_heat": 0.17}, "frequency_below_which_heat_is_carried_cm-1": {"50%": 43, "90%": 119}, "percent_of_heat_by_frequency_cm-1": {"0 to 20": 15, "20 to 40": 31, "40 to 60": 19, "60 to 80": 12, "80 to 100": 8, "100 to 120": 4, "120 to 140": 2, "140 to 160": 2, "160 to 180": 0, "180 to 200": 1, "over 200": 5}, "percent_of_heat_by_branch": {"1": 19, "2": 19, "3": 18, "4": 7, "5": 5, "6": 3, "7 to 54": 30}, "modes_that_carry_the_most_heat": [{"branch": 3, "at": "q = (1/13, 0, 0)", "equivalent_wavevectors": 2, "frequency_cm-1": 30, "speed_km_per_s": 4.5, "lifetime_ps": 13, "percent_of_heat": 2.9}, {"branch": 2, "at": "q = (1/13, 0, 1/5)", "equivalent_wavevectors": 4, "frequency_cm-1": 19, "speed_km_per_s": 2.3, "lifetime_ps": 30, "percent_of_heat": 2.8}, {"branch": 3, "at": "q = (0, 0, 1/5)", "equivalent_wavevectors": 2, "frequency_cm-1": 20, "speed_km_per_s": 3.6, "lifetime_ps": 22, "percent_of_heat": 2.4}, {"branch": 3, "at": "q = (1/13, 1/3, 0)", "equivalent_wavevectors": 4, "frequency_cm-1": 37, "speed_km_per_s": 4.1, "lifetime_ps": 7.5, "percent_of_heat": 2.2}, {"branch": 2, "at": "q = (1/13, 1/3, 1/5)", "equivalent_wavevectors": 8, "frequency_cm-1": 25, "speed_km_per_s": 2.3, "lifetime_ps": 14, "percent_of_heat": 2.2}, {"branch": 3, "at": "q = (0, 1/3, 1/5)", "equivalent_wavevectors": 4, "frequency_cm-1": 31, "speed_km_per_s": 3.5, "lifetime_ps": 10, "percent_of_heat": 2.1}, {"branch": 3, "at": "q = (1/13, 0, 1/5)", "equivalent_wavevectors": 4, "frequency_cm-1": 37, "speed_km_per_s": 4.3, "lifetime_ps": 5.6, "percent_of_heat": 1.8}, {"branch": 2, "at": "q = (0, 1/3, 0)", "equivalent_wavevectors": 2, "frequency_cm-1": 15, "speed_km_per_s": 2.4, "lifetime_ps": 30, "percent_of_heat": 1.7}], "heat_capacity_weighted_anharmonic_linewidth_percent_of_frequency": 3.8, "cubic_forces_at_classical_thermal_displacements_percent_of_harmonic": 28, "four_phonon_percent_of_heat_carrying_phonons_scattering": 14, "tunnelling_percent_of_conductivity": 21}, "ground_state": {"method": "r²SCAN+rVV10", "program": "dft", "energy_above_hull_meV_per_atom": 8, "magnetic_order": "none"}, "notes_on_the_results": {"notes": ["The conductivity would be 15% higher without four-phonon scattering, and 2% lower in the relaxation-time approximation.", "Our own correction for the longest sound waves, which phono3py's mesh samples poorly, gives 10% of the conductivity.", "The grains' walls are taken to scatter every phonon. The conductivity in grains includes 0.24 W/(m K) of tunnelling, which was calculated again with the walls' scattering added to the modes' widths. The values by axis within one grain include tunnelling.", "Tunnelling isn't calculated again for the mean values without four-phonon scattering and with one isotope of each element, but is held at 0.24 W/(m K).", "By the fitted force constants, the lowest optical mode at Γ is 42 cm⁻¹, with 59% of its kinetic energy on Se (22% on Se1 and 15% on Se2) and 26% on Sr (14% on Sr2 and 13% on Sr1); and the lowest mode of the waves that double the cell, at q = (0, 0, 1/2), is 28 cm⁻¹, moving the atoms mostly along b, with 56% of its kinetic energy on Se (12% on Se1 and 12% on Se2) and 27% on Sr (14% on Sr2 and 13% on Sr1). Under 40 cm⁻¹ the fit can be off by tens of cm⁻¹, and can hide a weak instability. A mode can be low because its atoms are heavy, so these shares needn't show which atom is held most loosely.", "A separate calculation of its harmonic spectrum, by frozen waves, found no imaginary mode at its own wavevectors."]}, "run_times": {"this_property": ["Drawing of randomly displaced supercells: 2 s on 4 vCPUs (AMD EPYC).", "r²SCAN+rVV10 single point, 82 runs: from 13 s (72 atoms, 4 k-points) to 2.2 min (90 atoms, 12 k-points) on 16 vCPUs, summing to 49 min.", "r²SCAN DFPT permittivity and Born charges with their ground state (18 atoms, 40 k-points, further k-points of its own for the field's response): 77 s on 16 vCPUs (AMD EPYC).", "phono3py and FourPhonon, phonon Boltzmann transport with three-phonon scattering and randomly sampled four-phonon processes, after a fit of force constants to given forces (18 atoms, 390 three-phonon q-points): 6.8 min on 16 vCPUs (AMD EPYC).", "Together these used 15 vCPU-hours."]}}